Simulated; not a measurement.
{"formula": "Sr2GaSn2", "space_group": "C2/m", "property": "optical response and colour of a metal", "method": {"name": "r²SCAN", "program": "dft", "known_error": "In our tests on 21 metals, its reflectance near 633 nm missed the measured one by 4 percentage points in the median, but by 19 to 28 in copper, TiN and AuAl₂, and in an earlier test by 38 in VN."}, "notes": ["The spectrum is that of independent particles, without local fields or spin–orbit coupling. The free electrons' damping isn't calculated, but taken as 0.1 eV. The transitions between bands are smeared by 0.1 eV, and their lifetimes, which would smooth peaks and dips, are left out.", "A reflectance is a flat surface's at normal incidence, and the colour is that of its mirror reflection in daylight. They and ε are means over polarisations. The film is free-standing and has that mean ε, and the sunlight is AM1.5G. The sphere is far smaller than the wavelength, and a value for a range is a mean over photon energy.", "The lowest plasmon is taken as the first energy at which ε₁ rises through zero with an ε₂ under 2, or under 5 if that zero is sharp. The strongest peak of energy loss can lie far higher. Over 8 eV ε₁ often grazes zero, so the plasmon can be many eV wide, and another zero could have counted. Its energy hasn't been tested against measurement."], "structure": {"cell": {"a": 12.255, "b": 4.82, "c": 11.489, "beta": 116.5}, "sites": [["Sr", "4i", 0.0015, 0, 0.1671], ["Sr", "4i", 0.1793, 0, 0.6086], ["Ga", "4i", 0.3068, 0, 0.1554], ["Sn", "4i", 0.3331, 0, 0.925], ["Sn", "4i", 0.4687, 0, 0.6127]], "relaxed_in": "r²SCAN", "starting_structure": "a calculated one from the Alexandria database"}, "values": {"unscreened_plasma_energy_of_free_electrons_eV": 1.68, "least_unscreened_plasma_energy_over_polarisations_eV": 1.37, "polarisation_of_plasmon_and_onset": "in the direction in which the crystal conducts best", "lowest_plasmon_eV": 11.74, "interband_onset_eV": null, "reflectance_percent": {"450 nm": 56, "550 nm": 51, "633 nm": 48, "650 nm": 48}, "permittivity_at_633_nm": {"ε1": 8.6, "ε2": 19}, "interband_ε2": {"0.5 eV": 37, "0.75 eV": 25, "1 eV": 18, "1.25 eV": 16, "1.5 eV": 19, "2 eV": 19, "3 eV": 16, "5 eV": 5.2}, "colour_CIELAB": {"L*": 76, "a*": -1, "b*": -5, "C*": 5}, "sunlight_absorbed_by_an_opaque_piece_percent": 50, "daylight_through_a_10_nm_film_percent": 21, "width_of_hyperbolic_range_eV": 0.0, "absorption_of_a_small_sphere_in_water_um2_per_um3": {"400 to 700 nm": 12, "700 to 1350 nm": 4.9}, "mean_interband_ε2_from_800_to_2500_nm": 22}, "ground_state": {"method": "r²SCAN", "program": "dft", "energy_above_hull_meV_per_atom": 68, "magnetic_order": "none"}, "notes_on_the_results": {"notes": ["The free electrons' plasma energy is 1.68 eV (2.0 along b, 1.6 at 3° from c and 1.4 nearly perpendicular to the bc plane). The plasmon is given for light polarised in the direction in which the crystal conducts best. That polarisation's ε₁ first rises through zero at 0.35 eV, but with an ε₂ of 65 that is too damped to count as a plasmon. The lowest zero that is sharp, or has little loss, is the plasmon at 11.74 eV.", "Up to 8 eV, the mean ε₂ of the transitions between bands has a local peak of 22 at 2.5 eV. For light polarised in the direction in which the crystal conducts best, the ε₂ of the transitions between bands is already over 1 at 0.3 eV, the lowest energy that is looked at, so no onset is given. A clear window, in which it stays under 1 just above the plasmon, is looked for only where the plasmon lies under 5 eV.", "At 633 nm, depending on the polarisation, the reflectance runs from 46 to 52%, a contrast of 6 points.", "The absorption of a small sphere of it in water has no strong, clear peak between 0.5 and 5 eV, but rises to 103 μm² per μm³ by 5 eV. The sphere's plasmon needs ε₁ near −3.5 and a small ε₂.", "From 0.51 eV to 0.88 eV, ε₁ is negative for one polarisation and positive for another, and that is the widest of several such stretches. But to count as hyperbolic it has to be larger in size than ε₂ in both, and no such range is 0.05 eV wide. Within that stretch it comes nearest at 0.72 eV, where ε is −8.4 + 32i along b and 17 + 28i nearly perpendicular to the ab plane."]}, "run_times": {"this_property": ["r²SCAN single point with independent-particle optics (10 atoms, 240 k-points, 164 bands, k·p interpolation between the k-points): 56 s on 16 vCPUs (AMD EPYC)."]}}